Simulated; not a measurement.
{"property": "segregation of a dopant, solute or vacancy to a planar fault", "host": "Hf", "host_structure": "hcp", "fault": "I2 stacking fault on (0 0 0 1)", "guest": "Ru on a site of Hf", "series": ["Guests on sites of Hf at the I2 stacking fault on (0 0 0 1) in hcp Hf"], "definition": "A segregation energy is that of the cell with the guest at a site, less that with it at the reference, 11.4 Å from the fault's middle. A negative one means that the fault binds the guest.", "method": "r²SCAN, with plane waves and PAW, in a fixed periodic cell of 120 sites, in which the faults lie 25 Å apart and the guest 11.1 Å from its images. The learned potential PET-MAD, which knows no charge, relaxed 12 starts, with the guest or its neighbours pushed off each site. r²SCAN relaxed every atom, from each ideal site and from a form off it, keeping each start's symmetry. The plane waves faded out smoothly about a cutoff of 450 eV, with Gaussian smearing of 0.2 eV, and energies are taken to zero width. It was relaxed on 3×3×1 k-points, and its energy is on 6×6×2. The DFT code's search for lower electronic states ran on each final structure, on the coarser mesh, and included magnetic ones. PBEsol and RPBE repeated the main sites as single points on r²SCAN's structures, at 360 and 360 eV. The structures were scaled by 0.989 for PBEsol and 1.012 for RPBE, which brings the pure host to that functional's own volume. There is no spin–orbit coupling, and no vibration or temperature. Neighbours are listed out to 3.81 Å, or to 1.22 times the nearest one's distance if that is more. As the guest left the centre of a far site, it was also pushed that way at each site where it had stayed at the centre, and the opposite way to its move at every site, and relaxed again.", "known_errors": "No segregation energy has been checked directly. The changes that they imply in an intrinsic fault's energy missed their check against four measured alloys of Cu and Ag, with 5 to 10% of solute: all fell, as measured, but the median error was 75% (8 mJ/m²), and the three of Cu fell too far. Wider or longer cells, or denser k-meshes, moved the energies of ten substitutional solutes in nonmagnetic elemental metals by 0.005 eV (5%) on average, and at most by 0.02. Larger cells weren't tried in compounds. A search with three times the starts and no symmetry changed one of 13 cases drawn at random, none of them an interstitial, by over 0.01 eV. That was Ni in TiN, by 0.06, which can leave its site in several directions. A metal's expansion is an estimate, corrected by the finer mesh's stress and a guessed stiffness, and can differ by 0.05 Å from its relaxed structure's.", "doubts": ["Some of these results are doubtful; see the notes after them."], "segregation_energy_on_the_site_nearest_the_fault's_middle_eV": {"r2SCAN": 0.025, "PBEsol": 0.048, "RPBE": 0.012}, "agreement": "The methods agree on the sign. They span 0.036, or 127% of their mean size.", "lowest_site_near_the_fault": {"height_ang": -3.83, "segregation_energy_eV": {"r2SCAN": -0.177, "PBEsol": -0.17, "RPBE": -0.146}}, "sites": [{"height_ang": -1.28, "segregation_energy_eV": {"r2SCAN": 0.025, "PBEsol": 0.048, "RPBE": 0.012}, "r2SCAN": {"without_the_guest": {"stacking": "cubic", "neighbours_ang": "3 Hf at 3.144, 3 Hf at 3.160, 6 Hf at 3.199"}, "neighbours_ang": "1 Hf at 2.574, 2 Hf at 2.771, 2 Hf at 2.837, 1 Hf at 3.333, 1 Hf at 3.340, 2 Hf at 3.458, 1 Hf at 3.669, 1 Hf at 3.674, 1 Hf at 3.799", "move_off_the_site_ang": 0.7, "segregation_on_the_coarser_mesh_eV": 0.081}}, {"height_ang": -3.83, "segregation_energy_eV": {"r2SCAN": -0.177, "PBEsol": -0.17, "RPBE": -0.146}, "r2SCAN": {"without_the_guest": {"stacking": "hexagonal", "neighbours_ang": "3 Hf at 3.137, 3 Hf at 3.144, 6 Hf at 3.199"}, "neighbours_ang": "2 Hf at 2.638, 2 Hf at 2.877, 2 Hf at 3.010, 2 Hf at 3.264, 1 Hf at 3.415, 1 Hf at 3.553", "move_off_the_site_ang": 0.71, "segregation_on_the_coarser_mesh_eV": -0.15}}, {"height_ang": -8.88, "segregation_energy_eV": {"r2SCAN": 0.003}, "r2SCAN": {"without_the_guest": {"stacking": "hexagonal", "neighbours_ang": "3 Hf at 3.123, 3 Hf at 3.130, 6 Hf at 3.199"}, "neighbours_ang": "2 Hf at 2.631, 2 Hf at 2.893, 2 Hf at 2.958, 2 Hf at 3.262, 1 Hf at 3.473, 1 Hf at 3.534, 2 Hf at 3.806", "move_off_the_site_ang": 0.73, "segregation_on_the_coarser_mesh_eV": 0.007}}, {"height_ang": -11.41, "role": "the reference", "stands_at_eV": 0.0, "r2SCAN": {"without_the_guest": {"stacking": "hexagonal", "neighbours_ang": "3 Hf at 3.125, 3 Hf at 3.130, 6 Hf at 3.199"}, "neighbours_ang": "2 Hf at 2.628, 2 Hf at 2.917, 2 Hf at 2.934, 2 Hf at 3.261, 1 Hf at 3.500, 1 Hf at 3.512, 2 Hf at 3.805", "move_off_the_site_ang": 0.73}}], "change_in_the_fault's_energy_for_each_percent_of_those_sites_mJ_per_m2": {"about": "It's an estimate for dilute guests spread at random, with no segregation. One part sums the energies on the 4 atomic planes of Hf nearest the fault, and is uncertain by about 0.4, from the reference alone. The other is from the fault's own stress, as each per cent changes the lattice by −0.118%, taken as alike along all axes.", "r2SCAN": -6.7, "its_parts": {"from_the_sites": -5.5, "from_the_lattice": -1.2}}, "relaxation_volume_at_the_reference_from_the_cell's_pressure_r2SCAN_ang3": -8.0, "clean_fault_r2SCAN": {"energy_mJ_per_m2": 346, "expansion_along_the_normal_ang": 0.1, "volume_for_each_site_ang3": 22.45}, "perfect_crystal_r2SCAN": {"space_group": "P6_3/mmc (194)", "unstrained_cell_to_which_the_indices_refer": {"a_ang": 3.198, "b_ang": 3.198, "c_ang": 5.047, "alpha": 90.0, "beta": 90.0, "gamma": 120.0}, "bulk_modulus_at_fixed_shape_and_sites_GPa": 110}, "structures_r2SCAN": {"about": "The atoms are those nearest the guest, in Å from it, with z along the fault's normal.", "cell_ang": [[9.596, -5.54, 0.0], [0.0, 11.08, 0.0], [-1.599, -0.923, 25.337]], "at_a_height_of_-1.28_ang": ["Ru 0.000 0.000 0.000", "Hf -0.002 -1.445 2.131", "Hf 1.570 -2.229 -0.493", "Hf -1.576 -2.226 -0.494", "Hf -1.556 1.334 1.961", "Hf 1.554 1.337 1.963", "Hf 3.248 0.503 -0.553", "Hf -3.255 0.503 -0.554", "Hf 1.592 -0.406 -3.042", "Hf -1.595 -0.406 -3.042", "Hf 1.606 3.256 -0.532", "Hf -1.614 3.257 -0.532", "Hf -0.003 2.291 -3.030", "Hf 3.204 -1.392 2.040", "Hf -3.208 -1.392 2.041", "Hf -0.001 -3.215 -3.052", "Hf -0.002 4.166 2.067", "Hf 1.619 -0.449 4.586", "Hf -1.627 -0.450 4.584", "Hf 1.604 -4.168 2.045", "Hf -1.608 -4.168 2.045", "Hf 3.222 2.339 -3.084", "Hf -3.225 2.339 -3.084", "Hf -0.003 2.274 4.558", "Hf -0.004 -5.080 -0.500", "Hf 4.788 -2.265 -0.519", "Hf -4.772 1.362 2.024", "Hf 3.176 -3.196 -3.039", "Hf -3.180 -3.196 -3.038", "Hf -0.003 0.485 -5.514"], "at_the_reference": ["Ru 0.000 0.000 0.000", "Hf -1.023 2.421 0.006", "Hf -2.608 -0.328 0.007", "Hf -0.920 -1.284 -2.453", "Hf 0.651 1.437 -2.454", "Hf -0.922 -1.285 2.471", "Hf 0.650 1.441 2.472", "Hf 2.249 2.359 0.004", "Hf -0.920 -3.130 0.004", "Hf 2.178 -1.259 -2.434", "Hf 2.179 -1.258 2.450", "Hf 3.791 -0.316 0.003", "Hf 2.167 -3.129 0.004", "Hf -2.567 1.482 -2.496", "Hf -2.568 1.483 2.515", "Hf 3.845 1.496 -2.526", "Hf 0.627 -4.079 -2.527", "Hf 3.844 1.496 2.543", "Hf -4.197 2.421 0.005", "Hf 0.625 -4.077 2.543", "Hf -4.158 -1.283 -2.508", "Hf -0.969 4.243 -2.508", "Hf 0.648 -0.376 -4.970", "Hf 0.646 -0.375 4.976", "Hf -0.970 4.244 2.526", "Hf -4.161 -1.283 2.526", "Hf 0.630 5.166 0.005", "Hf -4.161 -3.132 0.005", "Hf 2.223 4.234 -2.507", "Hf -2.556 -4.042 2.525"]}, "notes_on_the_results": {"doubts": ["The guest lies 0.73 Å off its site at the reference, and not every direction was tried at each site. "]}, "run_times": ["r²SCAN relaxation of the perfect crystal, in the DFT code (2 atoms): 20 s on 8 vCPUs (AMD EPYC).", "r²SCAN relaxation of a fault, with single points of it and of the perfect crystal, in the DFT code (10 atoms): 717 s on 16 vCPUs (Intel Xeon).", "a search of a guest's sites and forms on the learned potential PET-MAD (120 atoms): 90 s on 16 vCPUs (AMD EPYC).", "r²SCAN runs of the wide cell without a guest, in the DFT code, 2 runs (120 atoms): 1,050 to 1,072 s each on 16 vCPUs (Intel Xeon).", "r²SCAN relaxation and single point of a guest at one site, in the DFT code, 5 runs (120 atoms): 3,107 to 6,458 s each on 16 vCPUs (AMD EPYC, Intel Xeon 6975P-C).", "r²SCAN relaxation and single point of a guest at one site, in the DFT code, 7 runs (120 atoms): 92 to 123 s each on one H100.", "PBEsol search for the perfect crystal's volume, in the DFT code (2 atoms): 12 s on 8 vCPUs (Intel Xeon).", "PBEsol single points on r²SCAN's structures, in the DFT code, 3 runs (120 atoms): 1,419 to 2,314 s each on 16 vCPUs (AMD EPYC 9755, Intel Xeon Platinum 8488C).", "RPBE search for the perfect crystal's volume, in the DFT code (2 atoms): 15 s on 8 vCPUs (Intel Xeon).", "RPBE single points on r²SCAN's structures, in the DFT code, 2 runs (120 atoms): 41 to 46 s each on one H100.", "RPBE single points on r²SCAN's structures, in the DFT code (120 atoms): 1,350 s on 16 vCPUs (Intel Xeon 6975P-C)."]}